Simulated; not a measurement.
{"formula": "BaSm2Ti4O12", "space_group": "Pm", "property": "the electronic and static permittivities, Born charges and optical vibrations at Γ", "method": {"name": "the dielectric response, starting from the crystal as relaxed in r²SCAN+D4", "program": "Our DFT code and perhaps", "run_in": "r²SCAN", "as_run": ["Our DFT code calculated the response to a field by perturbation theory in r²SCAN, for the relaxed crystal."], "by_quantity": ["birefringence: r²SCAN, of the electrons alone, at long wavelengths; in size", "refractive index: r²SCAN, of the electrons alone, at long wavelengths"], "in_general": "Perturbation theory gives the electronic permittivity and, except in most magnets, the Born charges. Where it can't take the ground state's functional, another stands in. Harmonic vibrations give the ions' part. Against measurements, r²SCAN's electronic permittivity was typically 5% off (HSE06's 2%), at worst 31% high or 66% low, and the top frequency 3%. Across 120 crystals, r²SCAN's static permittivity was typically 4% off below 20, and 21% above. Our DFT code gives the electrons' response and force constants. A repeat uses VASP. Our own scripts take slopes where runs give only forces or Berry phases, impose symmetry and sum rules, find the modes, and apply Gonze and Lee's formulas.", "caveats": ["The real crystal is orthorhombic, with some Ba and some vacancies on the Sm sites at random. This is an ordered model of it.", "Our PAW files hold the 4f electrons of Sm in the core, as those of a trivalent ion, so its 4f moments and levels are left out unless a method treats that shell by name."]}, "structure": {"cell": {"a": 12.16, "b": 7.604, "c": 22.411, "beta": 90.38}, "sites": [["Ba", "1a", 0.0014, 0, -0.0009], ["Ba", "1a", 0.1039, 0, 0.2684], ["Ba", "1a", 0.2986, 0, 0.6435], ["Ba", "1a", 0.6155, 0, 0.1525], ["Ba", "1a", 0.8022, 0, 0.7594], ["Ba", "1b", 0.1154, 0.5, 0.2553], ["Ba", "1b", 0.3032, 0.5, 0.6328], ["Ba", "1b", 0.5999, 0.5, 0.1372], ["Ba", "1b", 0.798, 0.5, 0.7492], ["Sm", "1a", 0.1156, 0, 0.8243], ["Sm", "1a", 0.2023, 0, 0.4543], ["Sm", "1a", 0.3008, 0, 0.0736], ["Sm", "1a", 0.4004, 0, 0.9057], ["Sm", "1a", 0.5134, 0, 0.405], ["Sm", "1a", 0.6016, 0, 0.5706], ["Sm", "1a", 0.7094, 0, 0.9565], ["Sm", "1a", 0.7867, 0, 0.3224], ["Sm", "1a", 0.9, 0, 0.4993], ["Sm", "1b", 0.0127, 0.5, 0.995], ["Sm", "1b", 0.1021, 0.5, 0.8256], ["Sm", "1b", 0.2094, 0.5, 0.4412], ["Sm", "1b", 0.2882, 0.5, 0.0766], ["Sm", "1b", 0.4074, 0.5, 0.8951], ["Sm", "1b", 0.6127, 0.5, 0.5737], ["Sm", "1b", 0.7069, 0.5, 0.9429], ["Sm", "1b", 0.7961, 0.5, 0.326], ["Sm", "1b", 0.8962, 0.5, 0.4904], ["Ti", "2c", 0.0011, 0.2494, 0.3853], ["Ti", "2c", 0.0424, 0.2496, 0.7083], ["Ti", "2c", 0.0842, 0.251, 0.1175], ["Ti", "2c", 0.1036, 0.2551, 0.5543], ["Ti", "2c", 0.2062, 0.2496, 0.9462], ["Ti", "2c", 0.3085, 0.2488, 0.3437], ["Ti", "2c", 0.3196, 0.246, 0.7835], ["Ti", "2c", 0.3616, 0.2485, 0.1906], ["Ti", "2c", 0.4045, 0.2561, 0.511], ["Ti", "2c", 0.5049, 0.2518, 0.0126], ["Ti", "2c", 0.5428, 0.2492, 0.6876], ["Ti", "2c", 0.5808, 0.2542, 0.2881], ["Ti", "2c", 0.6042, 0.2434, 0.8415], ["Ti", "2c", 0.6942, 0.2605, 0.4491], ["Ti", "2c", 0.8035, 0.256, 0.0592], ["Ti", "2c", 0.8196, 0.2539, 0.6111], ["Ti", "2c", 0.8619, 0.2527, 0.2124], ["Ti", "2c", 0.9032, 0.2501, 0.8818], ["O", "1a", 0.0294, 0, 0.4008], ["O", "1a", 0.0421, 0, 0.7277], ["O", "1a", 0.102, 0, 0.0986], ["O", "1a", 0.0765, 0, 0.5395], ["O", "1a", 0.2295, 0, 0.9696], ["O", "1a", 0.2684, 0, 0.3507], ["O", "1a", 0.2956, 0, 0.7717], ["O", "1a", 0.3889, 0, 0.1692], ["O", "1a", 0.4359, 0, 0.5018], ["O", "1a", 0.4625, 0, 1.0068], ["O", "1a", 0.5176, 0, 0.6732], ["O", "1a", 0.6119, 0, 0.2751], ["O", "1a", 0.6395, 0, 0.8443], ["O", "1a", 0.6824, 0, 0.4714], ["O", "1a", 0.8144, 0, 0.0524], ["O", "1a", 0.8036, 0, 0.5887], ["O", "1a", 0.8574, 0, 0.2231], ["O", "1a", 0.8732, 0, 0.8892], ["O", "1b", 0.0205, 0.5, 0.7234], ["O", "1b", 0.1121, 0.5, 0.1238], ["O", "1b", 0.134, 0.5, 0.5539], ["O", "1b", 0.1914, 0.5, 0.9239], ["O", "1b", 0.3126, 0.5, 0.3479], ["O", "1b", 0.3055, 0.5, 0.8074], ["O", "1b", 0.3582, 0.5, 0.175], ["O", "1b", 0.366, 0.5, 0.5104], ["O", "1b", 0.5351, 0.5, -0.0041], ["O", "1b", 0.5437, 0.5, 0.6708], ["O", "1b", 0.5993, 0.5, 0.3035], ["O", "1b", 0.5814, 0.5, 0.8566], ["O", "1b", 0.73, 0.5, 0.4276], ["O", "1b", 0.7679, 0.5, 0.0488], ["O", "1b", 0.7933, 0.5, 0.6238], ["O", "1b", 0.8912, 0.5, 0.2303], ["O", "1b", 0.9384, 0.5, 0.8959], ["O", "1b", 0.9601, 0.5, 0.39], ["O", "2c", 0.0194, 0.2307, 0.1895], ["O", "2c", 0.0555, 0.2185, 0.9162], ["O", "2c", 0.0748, 0.2865, 0.4686], ["O", "2c", 0.1244, 0.2443, 0.6417], ["O", "2c", 0.1426, 0.2927, 0.3564], ["O", "2c", 0.1584, 0.3037, 0.0249], ["O", "2c", 0.1626, 0.2687, 0.7656], ["O", "2c", 0.2429, 0.2345, 0.1325], ["O", "2c", 0.2521, 0.1871, 0.8679], ["O", "2c", 0.255, 0.1981, 0.5411], ["O", "2c", 0.2778, 0.24, 0.2559], ["O", "2c", 0.3228, 0.2348, 0.4305], ["O", "2c", 0.3621, 0.2877, 0.9653], ["O", "2c", 0.3878, 0.2733, 0.7114], ["O", "2c", 0.4359, 0.2787, 0.0838], ["O", "2c", 0.4478, 0.2243, 0.8341], ["O", "2c", 0.4558, 0.2019, 0.3328], ["O", "2c", 0.4662, 0.2584, 0.5869], ["O", "2c", 0.515, 0.27, 0.2126], ["O", "2c", 0.5468, 0.2859, 0.4737], ["O", "2c", 0.5786, 0.2147, 0.9286], ["O", "2c", 0.6253, 0.2521, 0.7556], ["O", "2c", 0.6464, 0.205, 0.0421], ["O", "2c", 0.6599, 0.194, 0.3699], ["O", "2c", 0.6633, 0.2284, 0.6336], ["O", "2c", 0.7399, 0.2697, 0.2638], ["O", "2c", 0.7439, 0.3094, 0.5288], ["O", "2c", 0.7574, 0.3044, 0.8567], ["O", "2c", 0.78, 0.2634, 0.1438], ["O", "2c", 0.8315, 0.2644, 0.9692], ["O", "2c", 0.8578, 0.2148, 0.4308], ["O", "2c", 0.8888, 0.228, 0.6842], ["O", "2c", 0.9325, 0.2245, 0.3123], ["O", "2c", 0.944, 0.2765, 0.5619], ["O", "2c", 0.9585, 0.2906, 0.0673], ["O", "2c", 0.9609, 0.2464, 0.8072]], "relaxed_in": "r²SCAN+D4", "starting_structure": "a guess, made by putting Sm into the structure of BaNd2Ti4O12 from the Crystallography Open Database"}, "values": {"electronic_permittivity": 5.51, "static_permittivity": null, "refractive_index": 2.347, "birefringence": 0.064, "lowest_optical_vibration_at_Γ_in_cm⁻¹": null, "highest_vibration_at_Γ_without_the_longitudinal_shift_in_cm⁻¹": null, "highest_vibration_at_Γ_with_the_longitudinal_shift_in_cm⁻¹": null}, "notes_on_the_results": {"notes": ["Our DFT code calculated the response to a field by perturbation theory in r²SCAN, for the relaxed crystal.", "Electronic permittivity ε∞, with the ions held: 5.63 along b, and from 5.33 to 5.56 in the plane of a and c, with a mean of 5.51. Well below the gap and above the vibrations, the mean gives a refractive index of 2.347, and the birefringence is 0.064.", "Born charges in e, as means over directions, with their range over an element's sites: Ba +2.72 to +2.94, Sm +3.85 to +4.16, Ti +5.78 to +6.72, O −3.20 to −2.70.", "The run for the vibrations at Γ was stopped at our time limit, so neither they nor the static permittivity are given."]}, "run_times": {"this_calculation": ["Our DFT code, r²SCAN+D4 finite-difference Γ-point phonons with their ground state, unfinished (171 atoms, 8 k-points): 20 h on 16 vCPUs (Intel Xeon).", "Our DFT code, r²SCAN DFPT permittivity and Born charges with their ground state (171 atoms, 8 k-points, 8-point k-mesh for the field's response in a reduced basis): 3.3 h on 32 vCPUs (Intel Xeon).", "Together these used 425 vCPU-hours."]}}